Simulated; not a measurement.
{"material": "amorphous Y₀.₉Ge₀.₁O₁.₅₅ on 4H-SiC", "family": "amorphous insulators on GaN and silicon carbide", "design": {"channel": "4H-SiC", "host": "Y", "guest": "Ge", "share": 0.1, "nitrogen": 0}, "what": "one periodic stack of amorphous Y₀.₉Ge₀.₁O₁.₅₅ and 4H-SiC(0001), with two interfaces", "formula": "Y34C120Ge4H24O71Si120", "method": "Quenched from the melt with the learned potential PET-MAD, and partly relaxed in r²SCAN with the channel's inner planes held. The barriers use this stack's line-up, HSE06 edges for the channel, and dielectric-dependent PBE0 edges for the vibrating glass. The channel is two mirrored halves, whose backs are capped with hydrogen and face each other across a gap.", "check_against_measurements": {"summary": "Barriers for holes were compared with 18 photoemission values from three groups, mostly of simple oxides on GaN. A change of insulator within one group's values was 0.63 eV off, against 1.03 eV for predicting no change, but among the metal oxides alone it was hardly better than predicting no change. Barriers for electrons failed the same check (1.6 eV off, no better than no change), and oxynitrides, the interface's own dipole and the other properties are unchecked.", "properties": {"barrier for holes": {"bar": "missed, with an error in a change of 0.63 eV, where 0.5 was allowed and predicting no change gives 1.03", "least_change_taken_as_resolved": "0.65 eV"}}, "failed": {"barrier for electrons": "an error in a change of 1.63 eV, against a bar of 0.50 and 1.60 for predicting no change"}}, "known_limit": "Against 12 measured cases on GaN and SiC, ten of this method's conduction edges were within about 0.8 eV, as often high as low. MgO's was about 3 eV too low, and that of an oxide of Al and Ti 1.5 eV too high. So a change in the barrier for electrons between insulators was no better than predicting none.", "caveats": ["By our own rule, a cell is partly crystallised if its cations' strongest Bragg peak is over half a perfect crystal's. Glassy ones have 0.15 to 0.4 of it, and some lie between.", "The hybrid's gaps of these glasses can miss those of real films by about 2 eV either way. Silica's is 9.9 eV against a measured 8.9 (Afanas'ev and Stesmans, 2000), and MgO's barriers on GaN are 2.3 eV for holes and 0.1 for electrons, against a measured 1.2 and 2.8 (Supardan and colleagues, 2019)."], "quench_ps": 13.8, "partly_crystallised": false, "strongest_bragg_peak_of_the_cations": 0.355, "barriers_ev": {"electrons": null, "holes": null}, "r2scan_gap_at_one_k_point_ev": 0.007, "largest_force_left_ev_angstrom": 0.03, "structure_from_learned_potential": {"lattice_angstrom": [[9.228, 5.328, 0.0], [-9.228, 5.328, 0.0], [0.0, 0.0, 45.511]], "sites_fractional": [["Si", 0.002, 0.4961, 0.6031], ["Si", 0.1689, 0.8325, 0.6029], ["Si", 0.0, 0.0053, 0.6025], ["Si", 0.1714, 0.3344, 0.6011], ["Si", 0.3365, 0.6693, 0.6021], ["Si", 0.3301, 0.1645, 0.6029], ["Si", 0.5078, 0.5035, 0.6025], ["Si", 0.6701, 0.8331, 0.602], ["Si", 0.5001, 0.0036, 0.6017], ["Si", 0.6654, 0.3322, 0.6045], ["Si", 0.8389, 0.6694, 0.6038], ["Si", 0.8266, 0.1607, 0.6025], ["C", 0.167, 0.665, 0.5887], ["C", 0.3323, 0.9991, 0.5881], ["C", 0.1674, 0.1673, 0.5877], ["C", 0.3385, 0.503, 0.5883], ["C", 0.5028, 0.8359, 0.5885], ["C", 0.5002, 0.3325, 0.5893], ["C", 0.6726, 0.6683, 0.5882], ["C", 0.8329, 0.9998, 0.5877], ["C", 0.6665, 0.1691, 0.5881], ["C", 0.8346, 0.4997, 0.5899], ["C", 0.0027, 0.8362, 0.5893], ["C", 0.9991, 0.3292, 0.5888], ["Si", 0.1665, 0.6663, 0.5472], ["Si", 0.3328, 0.9998, 0.547], ["Si", 0.1667, 0.1665, 0.5468], ["Si", 0.3345, 0.5006, 0.547], ["Si", 0.5005, 0.8338, 0.5471], ["Si", 0.5001, 0.333, 0.5475], ["Si", 0.668, 0.6669, 0.547], ["Si", 0.8332, 0.0, 0.5468], ["Si", 0.6667, 0.1675, 0.547], ["Si", 0.8332, 0.4998, 0.5478], ["Si", 0.0003, 0.8338, 0.5475], ["Si", 0.9994, 0.3324, 0.5472], ["C", 0.1667, 0.5, 0.5331], ["C", 0.3333, 0.8333, 0.5331], ["C", 0.1667, 1.0, 0.5331], ["C", 0.3333, 0.3333, 0.5331], ["C", 0.5, 0.6667, 0.5331], ["C", 0.5, 0.1667, 0.5331], ["C", 0.6667, 0.5, 0.5331], ["C", 0.8333, 0.8333, 0.5331], ["C", 0.6667, 1.0, 0.5331], ["C", 0.8333, 0.3333, 0.5331], ["C", 0.0, 0.6667, 0.5331], ["C", 0.0, 0.1667, 0.5331], ["Si", 0.1667, 0.5, 0.4915], ["Si", 0.3333, 0.8333, 0.4915], ["Si", 0.1667, 1.0, 0.4915], ["Si", 0.3333, 0.3333, 0.4915], ["Si", 0.5, 0.6667, 0.4915], ["Si", 0.5, 0.1667, 0.4915], ["Si", 0.6667, 0.5, 0.4915], ["Si", 0.8333, 0.8333, 0.4915], ["Si", 0.6667, 1.0, 0.4915], ["Si", 0.8333, 0.3333, 0.4915], ["Si", 0.0, 0.6667, 0.4915], ["Si", 0.0, 0.1667, 0.4915], ["C", 0.1667, 0.6667, 0.4776], ["C", 0.3333, 0.0, 0.4776], ["C", 0.1667, 0.1667, 0.4776], ["C", 0.3333, 0.5, 0.4776], ["C", 0.5, 0.8333, 0.4776], ["C", 0.5, 0.3333, 0.4776], ["C", 0.6667, 0.6667, 0.4776], ["C", 0.8333, 0.0, 0.4776], ["C", 0.6667, 0.1667, 0.4776], ["C", 0.8333, 0.5, 0.4776], ["C", 0.0, 0.8333, 0.4776], ["C", 0.0, 0.3333, 0.4776], ["Si", 0.1667, 0.6667, 0.4362], ["Si", 0.3333, 0.0, 0.4362], ["Si", 0.1667, 0.1667, 0.4362], ["Si", 0.3333, 0.5, 0.4362], ["Si", 0.5, 0.8333, 0.4362], ["Si", 0.5, 0.3333, 0.4362], ["Si", 0.6667, 0.6667, 0.4362], ["Si", 0.8333, 0.0, 0.4362], ["Si", 0.6667, 0.1667, 0.4362], ["Si", 0.8333, 0.5, 0.4362], ["Si", 0.0, 0.8333, 0.4362], ["Si", 0.0, 0.3333, 0.4362], ["C", 1.0, 0.5, 0.4225], ["C", 0.1667, 0.8333, 0.4225], ["C", 0.0, 0.0, 0.4225], ["C", 0.1667, 0.3333, 0.4225], ["C", 0.3333, 0.6667, 0.4225], ["C", 0.3333, 0.1667, 0.4225], ["C", 0.5, 0.5, 0.4225], ["C", 0.6667, 0.8333, 0.4225], ["C", 0.5, 1.0, 0.4225], ["C", 0.6667, 0.3333, 0.4225], ["C", 0.8333, 0.6667, 0.4225], ["C", 0.8333, 0.1667, 0.4225], ["Si", 1.0, 0.5, 0.3808], ["Si", 0.1667, 0.8333, 0.3808], ["Si", 0.0, 0.0, 0.3808], ["Si", 0.1667, 0.3333, 0.3808], ["Si", 0.3333, 0.6667, 0.3808], ["Si", 0.3333, 0.1667, 0.3808], ["Si", 0.5, 0.5, 0.3808], ["Si", 0.6667, 0.8333, 0.3808], ["Si", 0.5, 1.0, 0.3808], ["Si", 0.6667, 0.3333, 0.3808], ["Si", 0.8333, 0.6667, 0.3808], ["Si", 0.8333, 0.1667, 0.3808], ["C", 0.1667, 0.6667, 0.367], ["C", 0.3333, 0.0, 0.367], ["C", 0.1667, 0.1667, 0.367], ["C", 0.3333, 0.5, 0.367], ["C", 0.5, 0.8333, 0.367], ["C", 0.5, 0.3333, 0.367], ["C", 0.6667, 0.6667, 0.367], ["C", 0.8333, 0.0, 0.367], ["C", 0.6667, 0.1667, 0.367], ["C", 0.8333, 0.5, 0.367], ["C", 0.0, 0.8333, 0.367], ["C", 0.0, 0.3333, 0.367], ["H", 0.1667, 0.6667, 0.3435], ["H", 0.3333, 0.0, 0.3435], ["H", 0.1667, 0.1667, 0.3435], ["H", 0.3333, 0.5, 0.3435], ["H", 0.5, 0.8333, 0.3435], ["H", 0.5, 0.3333, 0.3435], ["H", 0.6667, 0.6667, 0.3435], ["H", 0.8333, 0.0, 0.3435], ["H", 0.6667, 0.1667, 0.3435], ["H", 0.8333, 0.5, 0.3435], ["H", 0.0, 0.8333, 0.3435], ["H", 0.0, 0.3333, 0.3435], ["Si", 0.9969, 0.5025, 0.9997], ["Si", 0.1594, 0.8308, 0.0014], ["Si", 0.0029, 0.004, 0.999], ["Si", 0.1684, 0.3396, 0.9964], ["Si", 0.334, 0.6727, 0.9984], ["Si", 0.3333, 0.1701, 0.0002], ["Si", 0.5021, 0.5053, 0.9983], ["Si", 0.6651, 0.8379, 0.9986], ["Si", 0.4951, 0.0048, 0.0], ["Si", 0.663, 0.3364, 0.9999], ["Si", 0.8348, 0.6723, 0.0019], ["Si", 0.8309, 0.1683, 0.9983], ["C", 0.1646, 0.6665, 0.0138], ["C", 0.3272, 0.9999, 0.0142], ["C", 0.1669, 0.1727, 0.013], ["C", 0.3341, 0.5043, 0.0122], ["C", 0.4996, 0.8378, 0.0134], ["C", 0.4983, 0.3374, 0.014], ["C", 0.6666, 0.6713, 0.0133], ["C", 0.8336, 0.0028, 0.0127], ["C", 0.6657, 0.1696, 0.0136], ["C", 0.8327, 0.5032, 0.0141], ["C", 0.9988, 0.8376, 0.0152], ["C", 0.9996, 0.3362, 0.0121], ["Si", 0.1664, 0.6662, 0.0552], ["Si", 0.3322, 1.0, 0.0554], ["Si", 0.1667, 0.1683, 0.0546], ["Si", 0.3333, 0.5003, 0.0542], ["Si", 0.5001, 0.834, 0.0548], ["Si", 0.4995, 0.3342, 0.0551], ["Si", 0.6662, 0.6675, 0.055], ["Si", 0.8333, 0.0005, 0.0545], ["Si", 0.6668, 0.167, 0.0549], ["Si", 0.8334, 0.5002, 0.0554], ["Si", 0.9999, 0.8346, 0.0559], ["Si", 0.0002, 0.3338, 0.0544], ["C", 0.1667, 0.5, 0.069], ["C", 0.3333, 0.8333, 0.069], ["C", 0.1667, 1.0, 0.069], ["C", 0.3333, 0.3333, 0.069], ["C", 0.5, 0.6667, 0.069], ["C", 0.5, 0.1667, 0.069], ["C", 0.6667, 0.5, 0.069], ["C", 0.8333, 0.8333, 0.069], ["C", 0.6667, 1.0, 0.069], ["C", 0.8333, 0.3333, 0.069], ["C", 0.0, 0.6667, 0.069], ["C", 0.0, 0.1667, 0.069], ["Si", 0.1667, 0.5, 0.1106], ["Si", 0.3333, 0.8333, 0.1106], ["Si", 0.1667, 1.0, 0.1106], ["Si", 0.3333, 0.3333, 0.1106], ["Si", 0.5, 0.6667, 0.1106], ["Si", 0.5, 0.1667, 0.1106], ["Si", 0.6667, 0.5, 0.1106], ["Si", 0.8333, 0.8333, 0.1106], ["Si", 0.6667, 1.0, 0.1106], ["Si", 0.8333, 0.3333, 0.1106], ["Si", 0.0, 0.6667, 0.1106], ["Si", 0.0, 0.1667, 0.1106], ["C", 0.1667, 0.6667, 0.1245], ["C", 0.3333, 0.0, 0.1245], ["C", 0.1667, 0.1667, 0.1245], ["C", 0.3333, 0.5, 0.1245], ["C", 0.5, 0.8333, 0.1245], ["C", 0.5, 0.3333, 0.1245], ["C", 0.6667, 0.6667, 0.1245], ["C", 0.8333, 0.0, 0.1245], ["C", 0.6667, 0.1667, 0.1245], ["C", 0.8333, 0.5, 0.1245], ["C", 0.0, 0.8333, 0.1245], ["C", 0.0, 0.3333, 0.1245], ["Si", 0.1667, 0.6667, 0.166], ["Si", 0.3333, 0.0, 0.166], ["Si", 0.1667, 0.1667, 0.166], ["Si", 0.3333, 0.5, 0.166], ["Si", 0.5, 0.8333, 0.166], ["Si", 0.5, 0.3333, 0.166], ["Si", 0.6667, 0.6667, 0.166], ["Si", 0.8333, 0.0, 0.166], ["Si", 0.6667, 0.1667, 0.166], ["Si", 0.8333, 0.5, 0.166], ["Si", 0.0, 0.8333, 0.166], ["Si", 0.0, 0.3333, 0.166], ["C", 1.0, 0.5, 0.1797], ["C", 0.1667, 0.8333, 0.1797], ["C", 0.0, 0.0, 0.1797], ["C", 0.1667, 0.3333, 0.1797], ["C", 0.3333, 0.6667, 0.1797], ["C", 0.3333, 0.1667, 0.1797], ["C", 0.5, 0.5, 0.1797], ["C", 0.6667, 0.8333, 0.1797], ["C", 0.5, 1.0, 0.1797], ["C", 0.6667, 0.3333, 0.1797], ["C", 0.8333, 0.6667, 0.1797], ["C", 0.8333, 0.1667, 0.1797], ["Si", 1.0, 0.5, 0.2213], ["Si", 0.1667, 0.8333, 0.2213], ["Si", 0.0, 0.0, 0.2213], ["Si", 0.1667, 0.3333, 0.2213], ["Si", 0.3333, 0.6667, 0.2213], ["Si", 0.3333, 0.1667, 0.2213], ["Si", 0.5, 0.5, 0.2213], ["Si", 0.6667, 0.8333, 0.2213], ["Si", 0.5, 1.0, 0.2213], ["Si", 0.6667, 0.3333, 0.2213], ["Si", 0.8333, 0.6667, 0.2213], ["Si", 0.8333, 0.1667, 0.2213], ["C", 0.1667, 0.6667, 0.2352], ["C", 0.3333, 0.0, 0.2352], ["C", 0.1667, 0.1667, 0.2352], ["C", 0.3333, 0.5, 0.2352], ["C", 0.5, 0.8333, 0.2352], ["C", 0.5, 0.3333, 0.2352], ["C", 0.6667, 0.6667, 0.2352], ["C", 0.8333, 0.0, 0.2352], ["C", 0.6667, 0.1667, 0.2352], ["C", 0.8333, 0.5, 0.2352], ["C", 0.0, 0.8333, 0.2352], ["C", 0.0, 0.3333, 0.2352], ["H", 0.1667, 0.6667, 0.2587], ["H", 0.3333, 0.0, 0.2587], ["H", 0.1667, 0.1667, 0.2587], ["H", 0.3333, 0.5, 0.2587], ["H", 0.5, 0.8333, 0.2587], ["H", 0.5, 0.3333, 0.2587], ["H", 0.6667, 0.6667, 0.2587], ["H", 0.8333, 0.0, 0.2587], ["H", 0.6667, 0.1667, 0.2587], ["H", 0.8333, 0.5, 0.2587], ["H", 0.0, 0.8333, 0.2587], ["H", 0.0, 0.3333, 0.2587], ["O", 0.587, 0.3035, 0.9044], ["Y", 0.4654, 0.1546, 0.6708], ["O", 0.5161, 0.5153, 0.9625], ["O", 0.444, 0.9032, 0.8483], ["O", 0.6652, 0.6645, 0.7466], ["O", 0.2769, 0.6368, 0.7436], ["O", 0.3324, 0.6835, 0.9631], ["Y", 0.3912, 0.2733, 0.8079], ["Ge", 0.2908, 0.6455, 0.7827], ["O", 0.6606, 0.3283, 0.6407], ["Y", 0.0881, 0.8677, 0.8012], ["Y", 0.8993, 0.6835, 0.7359], ["Y", 0.4507, 0.6385, 0.8641], ["O", 0.0166, 0.0056, 0.9634], ["O", 0.8536, 0.9024, 0.9078], ["O", 0.8649, 0.4535, 0.7502], ["O", 0.3198, 0.2391, 0.7474], ["O", 0.2484, 0.0679, 0.6971], ["O", 0.9469, 0.2229, 0.7526], ["O", 0.8495, 0.6746, 0.6402], ["O", 0.7517, 0.9359, 0.769], ["Y", 0.562, 0.4197, 0.7368], ["O", 0.4976, 0.9695, 0.7529], ["Y", 0.7142, 0.174, 0.7403], ["O", 0.3386, 0.17, 0.9645], ["O", 0.1682, 0.3479, 0.9604], ["O", 0.1666, 0.4894, 0.6885], ["Y", 0.5276, 0.9045, 0.9322], ["Y", 0.2111, 0.9939, 0.9336], ["O", 0.3355, 0.0534, 0.792], ["Y", 0.847, 0.4807, 0.6712], ["O", 0.8262, 0.575, 0.9159], ["Y", 0.0632, 0.911, 0.6685], ["O", 0.8311, 0.1688, 0.9624], ["O", 0.349, 0.4556, 0.831], ["O", 0.0819, 0.1943, 0.7032], ["O", 0.4147, 0.7162, 0.9052], ["Y", 0.9033, 0.9154, 0.8597], ["Y", 0.3289, 0.0186, 0.7412], ["Y", 0.5482, 0.7985, 0.7384], ["Y", 0.9174, 0.0104, 0.7343], ["O", 0.1692, 0.8257, 0.6389], ["O", 0.6758, 0.8313, 0.6376], ["O", 0.8841, 0.6666, 0.7885], ["O", 0.7221, 0.0026, 0.7113], ["O", 0.113, 0.7017, 0.9159], ["O", 0.352, 0.9728, 0.902], ["O", 0.8675, 0.3185, 0.6971], ["Y", 0.7136, 0.7321, 0.7952], ["O", 0.4041, 0.3729, 0.6957], ["O", 0.5152, 0.2799, 0.8456], ["Y", 0.0476, 0.4346, 0.7312], ["O", 0.6603, 0.3441, 0.9649], ["O", 0.5446, 0.2141, 0.7199], ["O", 0.5135, 0.7139, 0.6899], ["Y", 0.9858, 0.1381, 0.9294], ["Y", 0.7019, 0.6991, 0.9309], ["Ge", 0.1998, 0.4165, 0.807], ["Y", 0.7697, 0.3007, 0.9306], ["O", 0.5923, 0.414, 0.7852], ["O", 0.9986, 0.0184, 0.638], ["O", 0.1823, 0.3405, 0.6367], ["O", 0.1972, 0.56, 0.8695], ["Y", 0.4291, 0.3395, 0.929], ["O", 0.6842, 0.6999, 0.8467], ["O", 0.7073, 0.1785, 0.7933], ["Y", 0.9949, 0.2693, 0.6658], ["O", 0.912, 0.1282, 0.8511], ["O", 0.1302, 0.8109, 0.9656], ["O", 0.5258, 0.519, 0.638], ["O", 0.0036, 0.4826, 0.6389], ["O", 0.4072, 0.9298, 0.691], ["Y", 0.2335, 0.721, 0.6754], ["O", 0.8079, 0.1429, 0.6383], ["O", 0.9178, 0.928, 0.8107], ["O", 0.8469, 0.6817, 0.9656], ["Y", 0.1998, 0.5457, 0.9262], ["O", 0.7203, 0.5329, 0.7004], ["Y", 0.2237, 0.7855, 0.8711], ["O", 0.0823, 0.86, 0.8511], ["Y", 0.5314, 0.1154, 0.8745], ["O", 0.0712, 0.9077, 0.7502], ["O", 0.3196, 0.1528, 0.6382], ["O", 0.9888, 0.3428, 0.9111], ["Y", 0.4882, 0.9696, 0.8014], ["O", 0.4837, 0.7448, 0.7898], ["Y", 0.8045, 0.4258, 0.7992], ["Y", 0.9033, 0.1304, 0.8013], ["O", 0.48, 0.0113, 0.9651], ["O", 0.232, 0.7614, 0.7966], ["Y", 0.6961, 0.6878, 0.6729], ["O", 0.5309, 0.5367, 0.8982], ["O", 0.341, 0.6743, 0.6379], ["O", 0.8829, 0.8479, 0.6986], ["O", 0.9879, 0.5096, 0.9622], ["Ge", 0.9731, 0.6515, 0.9422], ["Y", 0.6074, 0.9414, 0.669], ["Y", 0.9809, 0.36, 0.8626], ["O", 0.0336, 0.6837, 0.6959], ["Ge", 0.254, 0.2255, 0.7117], ["O", 0.5021, 0.016, 0.6372], ["Y", 0.6744, 0.4792, 0.8706], ["Y", 0.3519, 0.5029, 0.6659], ["O", 0.6753, 0.0956, 0.9059], ["O", 0.0178, 0.3827, 0.8133], ["O", 0.6591, 0.8362, 0.9625], ["O", 0.1586, 0.2396, 0.7979], ["O", 0.2015, 0.1737, 0.9134], ["O", 0.8297, 0.4305, 0.8494]]}, "structure_after_r2scan": {"lattice_angstrom": [[9.228, 5.328, 0.0], [-9.228, 5.328, 0.0], [0.0, 0.0, 45.511]], "sites_fractional": [["Si", 0.0041, 0.4992, 0.6034], ["Si", 0.1709, 0.8327, 0.6028], ["Si", 0.0014, 0.0051, 0.6035], ["Si", 0.1696, 0.333, 0.6011], ["Si", 0.3387, 0.6673, 0.6028], ["Si", 0.3322, 0.1657, 0.6028], ["Si", 0.5069, 0.5011, 0.6025], ["Si", 0.6713, 0.8323, 0.6032], ["Si", 0.5021, 0.0017, 0.6024], ["Si", 0.665, 0.3304, 0.6043], ["Si", 0.8394, 0.6682, 0.604], ["Si", 0.8293, 0.1638, 0.6023], ["C", 0.1694, 0.6652, 0.5887], ["C", 0.3341, 0.9989, 0.5884], ["C", 0.1668, 0.1657, 0.5878], ["C", 0.3373, 0.5003, 0.5884], ["C", 0.5034, 0.8338, 0.589], ["C", 0.5003, 0.3315, 0.5888], ["C", 0.6719, 0.6666, 0.5886], ["C", 0.8335, 0.9989, 0.5884], ["C", 0.6658, 0.1669, 0.588], ["C", 0.834, 0.4981, 0.59], ["C", 0.003, 0.8355, 0.5896], ["C", 0.9995, 0.331, 0.5885], ["Si", 0.1676, 0.6667, 0.5473], ["Si", 0.3338, 0.0002, 0.5472], ["Si", 0.1669, 0.1665, 0.5469], ["Si", 0.3346, 0.5006, 0.5471], ["Si", 0.5011, 0.8339, 0.5474], ["Si", 0.5006, 0.3333, 0.5474], ["Si", 0.6683, 0.6672, 0.5473], ["Si", 0.8337, 0.0001, 0.5472], ["Si", 0.6668, 0.1674, 0.5471], ["Si", 0.8334, 0.4998, 0.5479], ["Si", 0.0008, 0.8343, 0.5477], ["Si", 0.9999, 0.3332, 0.5472], ["C", 0.1667, 0.5, 0.5331], ["C", 0.3333, 0.8333, 0.5331], ["C", 0.1667, 1.0, 0.5331], ["C", 0.3333, 0.3333, 0.5331], ["C", 0.5, 0.6667, 0.5331], ["C", 0.5, 0.1667, 0.5331], ["C", 0.6667, 0.5, 0.5331], ["C", 0.8333, 0.8333, 0.5331], ["C", 0.6667, 1.0, 0.5331], ["C", 0.8333, 0.3333, 0.5331], ["C", 0.0, 0.6667, 0.5331], ["C", 0.0, 0.1667, 0.5331], ["Si", 0.1667, 0.5, 0.4915], ["Si", 0.3333, 0.8333, 0.4915], ["Si", 0.1667, 1.0, 0.4915], ["Si", 0.3333, 0.3333, 0.4915], ["Si", 0.5, 0.6667, 0.4915], ["Si", 0.5, 0.1667, 0.4915], ["Si", 0.6667, 0.5, 0.4915], ["Si", 0.8333, 0.8333, 0.4915], ["Si", 0.6667, 1.0, 0.4915], ["Si", 0.8333, 0.3333, 0.4915], ["Si", 0.0, 0.6667, 0.4915], ["Si", 0.0, 0.1667, 0.4915], ["C", 0.1667, 0.6667, 0.4776], ["C", 0.3333, 0.0, 0.4776], ["C", 0.1667, 0.1667, 0.4776], ["C", 0.3333, 0.5, 0.4776], ["C", 0.5, 0.8333, 0.4776], ["C", 0.5, 0.3333, 0.4776], ["C", 0.6667, 0.6667, 0.4776], ["C", 0.8333, 0.0, 0.4776], ["C", 0.6667, 0.1667, 0.4776], ["C", 0.8333, 0.5, 0.4776], ["C", 0.0, 0.8333, 0.4776], ["C", 0.0, 0.3333, 0.4776], ["Si", 0.1667, 0.6667, 0.4362], ["Si", 0.3333, 0.0, 0.4362], ["Si", 0.1667, 0.1667, 0.4362], ["Si", 0.3333, 0.5, 0.4362], ["Si", 0.5, 0.8333, 0.4362], ["Si", 0.5, 0.3333, 0.4362], ["Si", 0.6667, 0.6667, 0.4362], ["Si", 0.8333, 0.0, 0.4362], ["Si", 0.6667, 0.1667, 0.4362], ["Si", 0.8333, 0.5, 0.4362], ["Si", 0.0, 0.8333, 0.4362], ["Si", 0.0, 0.3333, 0.4362], ["C", 1.0, 0.5, 0.4225], ["C", 0.1667, 0.8333, 0.4225], ["C", 0.0, 0.0, 0.4225], ["C", 0.1667, 0.3333, 0.4225], ["C", 0.3333, 0.6667, 0.4225], ["C", 0.3333, 0.1667, 0.4225], ["C", 0.5, 0.5, 0.4225], ["C", 0.6667, 0.8333, 0.4225], ["C", 0.5, 1.0, 0.4225], ["C", 0.6667, 0.3333, 0.4225], ["C", 0.8333, 0.6667, 0.4225], ["C", 0.8333, 0.1667, 0.4225], ["Si", 1.0, 0.5, 0.3808], ["Si", 0.1667, 0.8333, 0.3808], ["Si", 0.0, 0.0, 0.3808], ["Si", 0.1667, 0.3333, 0.3808], ["Si", 0.3333, 0.6667, 0.3808], ["Si", 0.3333, 0.1667, 0.3808], ["Si", 0.5, 0.5, 0.3808], ["Si", 0.6667, 0.8333, 0.3808], ["Si", 0.5, 1.0, 0.3808], ["Si", 0.6667, 0.3333, 0.3808], ["Si", 0.8333, 0.6667, 0.3808], ["Si", 0.8333, 0.1667, 0.3808], ["C", 0.1667, 0.6667, 0.367], ["C", 0.3333, 0.0, 0.367], ["C", 0.1667, 0.1667, 0.367], ["C", 0.3333, 0.5, 0.367], ["C", 0.5, 0.8333, 0.367], ["C", 0.5, 0.3333, 0.367], ["C", 0.6667, 0.6667, 0.367], ["C", 0.8333, 0.0, 0.367], ["C", 0.6667, 0.1667, 0.367], ["C", 0.8333, 0.5, 0.367], ["C", 0.0, 0.8333, 0.367], ["C", 0.0, 0.3333, 0.367], ["H", 0.1667, 0.6667, 0.3435], ["H", 0.3333, 0.0, 0.3435], ["H", 0.1667, 0.1667, 0.3435], ["H", 0.3333, 0.5, 0.3435], ["H", 0.5, 0.8333, 0.3435], ["H", 0.5, 0.3333, 0.3435], ["H", 0.6667, 0.6667, 0.3435], ["H", 0.8333, 0.0, 0.3435], ["H", 0.6667, 0.1667, 0.3435], ["H", 0.8333, 0.5, 0.3435], ["H", 0.0, 0.8333, 0.3435], ["H", 0.0, 0.3333, 0.3435], ["Si", 0.9954, 0.4985, 0.0001], ["Si", 0.1597, 0.8285, 1.0], ["Si", 0.001, 0.0014, 0.9993], ["Si", 0.1667, 0.336, 0.9969], ["Si", 0.3313, 0.6692, 0.9984], ["Si", 0.33, 0.163, 0.9991], ["Si", 0.5005, 0.5016, 0.998], ["Si", 0.6638, 0.8345, 0.9975], ["Si", 0.5002, 0.0059, 0.9999], ["Si", 0.6626, 0.3349, 0.9998], ["Si", 0.8346, 0.6693, 0.0015], ["Si", 0.8318, 0.1657, 0.999], ["C", 0.1625, 0.6635, 0.0138], ["C", 0.3277, 0.9958, 0.0137], ["C", 0.1653, 0.1687, 0.0131], ["C", 0.3324, 0.501, 0.0124], ["C", 0.4981, 0.8344, 0.013], ["C", 0.4945, 0.3319, 0.0136], ["C", 0.6652, 0.6677, 0.0129], ["C", 0.8307, 0.9981, 0.0129], ["C", 0.6668, 0.169, 0.0142], ["C", 0.8308, 0.5002, 0.0143], ["C", 0.9982, 0.8346, 0.0148], ["C", 0.9985, 0.3329, 0.0128], ["Si", 0.1665, 0.6664, 0.055], ["Si", 0.3325, 0.9994, 0.055], ["Si", 0.1672, 0.168, 0.0545], ["Si", 0.3335, 0.5002, 0.0542], ["Si", 0.5003, 0.8339, 0.0545], ["Si", 0.499, 0.3334, 0.0548], ["Si", 0.6665, 0.6674, 0.0547], ["Si", 0.833, 0.9997, 0.0545], ["Si", 0.6675, 0.1676, 0.0551], ["Si", 0.8333, 0.5001, 0.0553], ["Si", 0.0004, 0.8344, 0.0555], ["Si", 0.0005, 0.3337, 0.0546], ["C", 0.1667, 0.5, 0.069], ["C", 0.3333, 0.8333, 0.069], ["C", 0.1667, 1.0, 0.069], ["C", 0.3333, 0.3333, 0.069], ["C", 0.5, 0.6667, 0.069], ["C", 0.5, 0.1667, 0.069], ["C", 0.6667, 0.5, 0.069], ["C", 0.8333, 0.8333, 0.069], ["C", 0.6667, 1.0, 0.069], ["C", 0.8333, 0.3333, 0.069], ["C", 0.0, 0.6667, 0.069], ["C", 0.0, 0.1667, 0.069], ["Si", 0.1667, 0.5, 0.1106], ["Si", 0.3333, 0.8333, 0.1106], ["Si", 0.1667, 1.0, 0.1106], ["Si", 0.3333, 0.3333, 0.1106], ["Si", 0.5, 0.6667, 0.1106], ["Si", 0.5, 0.1667, 0.1106], ["Si", 0.6667, 0.5, 0.1106], ["Si", 0.8333, 0.8333, 0.1106], ["Si", 0.6667, 1.0, 0.1106], ["Si", 0.8333, 0.3333, 0.1106], ["Si", 0.0, 0.6667, 0.1106], ["Si", 0.0, 0.1667, 0.1106], ["C", 0.1667, 0.6667, 0.1245], ["C", 0.3333, 0.0, 0.1245], ["C", 0.1667, 0.1667, 0.1245], ["C", 0.3333, 0.5, 0.1245], ["C", 0.5, 0.8333, 0.1245], ["C", 0.5, 0.3333, 0.1245], ["C", 0.6667, 0.6667, 0.1245], ["C", 0.8333, 0.0, 0.1245], ["C", 0.6667, 0.1667, 0.1245], ["C", 0.8333, 0.5, 0.1245], ["C", 0.0, 0.8333, 0.1245], ["C", 0.0, 0.3333, 0.1245], ["Si", 0.1667, 0.6667, 0.166], ["Si", 0.3333, 0.0, 0.166], ["Si", 0.1667, 0.1667, 0.166], ["Si", 0.3333, 0.5, 0.166], ["Si", 0.5, 0.8333, 0.166], ["Si", 0.5, 0.3333, 0.166], ["Si", 0.6667, 0.6667, 0.166], ["Si", 0.8333, 0.0, 0.166], ["Si", 0.6667, 0.1667, 0.166], ["Si", 0.8333, 0.5, 0.166], ["Si", 0.0, 0.8333, 0.166], ["Si", 0.0, 0.3333, 0.166], ["C", 1.0, 0.5, 0.1797], ["C", 0.1667, 0.8333, 0.1797], ["C", 0.0, 0.0, 0.1797], ["C", 0.1667, 0.3333, 0.1797], ["C", 0.3333, 0.6667, 0.1797], ["C", 0.3333, 0.1667, 0.1797], ["C", 0.5, 0.5, 0.1797], ["C", 0.6667, 0.8333, 0.1797], ["C", 0.5, 1.0, 0.1797], ["C", 0.6667, 0.3333, 0.1797], ["C", 0.8333, 0.6667, 0.1797], ["C", 0.8333, 0.1667, 0.1797], ["Si", 1.0, 0.5, 0.2213], ["Si", 0.1667, 0.8333, 0.2213], ["Si", 0.0, 0.0, 0.2213], ["Si", 0.1667, 0.3333, 0.2213], ["Si", 0.3333, 0.6667, 0.2213], ["Si", 0.3333, 0.1667, 0.2213], ["Si", 0.5, 0.5, 0.2213], ["Si", 0.6667, 0.8333, 0.2213], ["Si", 0.5, 1.0, 0.2213], ["Si", 0.6667, 0.3333, 0.2213], ["Si", 0.8333, 0.6667, 0.2213], ["Si", 0.8333, 0.1667, 0.2213], ["C", 0.1667, 0.6667, 0.2352], ["C", 0.3333, 0.0, 0.2352], ["C", 0.1667, 0.1667, 0.2352], ["C", 0.3333, 0.5, 0.2352], ["C", 0.5, 0.8333, 0.2352], ["C", 0.5, 0.3333, 0.2352], ["C", 0.6667, 0.6667, 0.2352], ["C", 0.8333, 0.0, 0.2352], ["C", 0.6667, 0.1667, 0.2352], ["C", 0.8333, 0.5, 0.2352], ["C", 0.0, 0.8333, 0.2352], ["C", 0.0, 0.3333, 0.2352], ["H", 0.1667, 0.6667, 0.2587], ["H", 0.3333, 0.0, 0.2587], ["H", 0.1667, 0.1667, 0.2587], ["H", 0.3333, 0.5, 0.2587], ["H", 0.5, 0.8333, 0.2587], ["H", 0.5, 0.3333, 0.2587], ["H", 0.6667, 0.6667, 0.2587], ["H", 0.8333, 0.0, 0.2587], ["H", 0.6667, 0.1667, 0.2587], ["H", 0.8333, 0.5, 0.2587], ["H", 0.0, 0.8333, 0.2587], ["H", 0.0, 0.3333, 0.2587], ["O", 0.572, 0.2742, 0.9045], ["Y", 0.454, 0.1344, 0.6702], ["O", 0.5107, 0.5063, 0.9622], ["O", 0.432, 0.8738, 0.8493], ["O", 0.6585, 0.6276, 0.7478], ["O", 0.2716, 0.5877, 0.7458], ["O", 0.3238, 0.675, 0.963], ["Y", 0.3805, 0.2348, 0.8071], ["Ge", 0.2843, 0.6068, 0.7846], ["O", 0.6554, 0.3206, 0.6404], ["Y", 0.0821, 0.8334, 0.8008], ["Y", 0.8887, 0.6498, 0.7361], ["Y", 0.4379, 0.606, 0.8645], ["O", 0.01, 0.0012, 0.9639], ["O", 0.8893, 0.8841, 0.9095], ["O", 0.8557, 0.4185, 0.7501], ["O", 0.3184, 0.2061, 0.7483], ["O", 0.2358, 0.0411, 0.6966], ["O", 0.9316, 0.1847, 0.7542], ["O", 0.8508, 0.6732, 0.6403], ["O", 0.743, 0.8986, 0.7699], ["Y", 0.5575, 0.3852, 0.7369], ["O", 0.4875, 0.931, 0.753], ["Y", 0.7041, 0.1371, 0.7407], ["O", 0.3238, 0.1478, 0.9636], ["O", 0.1636, 0.3418, 0.9611], ["O", 0.1531, 0.4609, 0.6885], ["Y", 0.4878, 0.8743, 0.9325], ["Y", 0.1724, 0.9742, 0.9303], ["O", 0.3254, 0.0158, 0.7915], ["Y", 0.8385, 0.4423, 0.6722], ["O", 0.81, 0.5514, 0.9163], ["Y", 0.0454, 0.8819, 0.6684], ["O", 0.8331, 0.1622, 0.9635], ["O", 0.3384, 0.4171, 0.8332], ["O", 0.0775, 0.1734, 0.7073], ["O", 0.3921, 0.6849, 0.9047], ["Y", 0.9029, 0.886, 0.8598], ["Y", 0.3207, 0.979, 0.7391], ["Y", 0.5405, 0.7594, 0.7399], ["Y", 0.9084, 0.9767, 0.7354], ["O", 0.1719, 0.8249, 0.6387], ["O", 0.6748, 0.8247, 0.6389], ["O", 0.8769, 0.6318, 0.7891], ["O", 0.7079, 0.9655, 0.7118], ["O", 0.0979, 0.6701, 0.9156], ["O", 0.3338, 0.9443, 0.9039], ["O", 0.8614, 0.2813, 0.6978], ["Y", 0.7086, 0.6986, 0.7963], ["O", 0.3953, 0.3449, 0.6965], ["O", 0.5029, 0.2456, 0.8455], ["Y", 0.0398, 0.3947, 0.7319], ["O", 0.6561, 0.3407, 0.9648], ["O", 0.5365, 0.1783, 0.7186], ["O", 0.5051, 0.6808, 0.6915], ["Y", 0.9709, 0.1213, 0.9291], ["Y", 0.6969, 0.6838, 0.9306], ["Ge", 0.1901, 0.3804, 0.8093], ["Y", 0.7451, 0.2637, 0.9317], ["O", 0.5847, 0.376, 0.7852], ["O", 1.0, 0.0166, 0.6394], ["O", 0.172, 0.3325, 0.6367], ["O", 0.1832, 0.526, 0.8687], ["Y", 0.4248, 0.3223, 0.9298], ["O", 0.6794, 0.6705, 0.8479], ["O", 0.6963, 0.1408, 0.7941], ["Y", 0.9895, 0.2259, 0.667], ["O", 0.907, 0.0963, 0.8526], ["O", 0.1309, 0.807, 0.9644], ["O", 0.5195, 0.5089, 0.6381], ["O", 0.0109, 0.4986, 0.6391], ["O", 0.3773, 0.8903, 0.6916], ["Y", 0.2038, 0.684, 0.6726], ["O", 0.8143, 0.1544, 0.6377], ["O", 0.9129, 0.8954, 0.8112], ["O", 0.8456, 0.6735, 0.9651], ["Y", 0.1839, 0.5169, 0.9272], ["O", 0.7107, 0.5013, 0.6998], ["Y", 0.214, 0.7521, 0.8716], ["O", 0.0806, 0.8327, 0.8512], ["Y", 0.5134, 0.0838, 0.8749], ["O", 0.0621, 0.8731, 0.7503], ["O", 0.3236, 0.1583, 0.6381], ["O", 0.9682, 0.3196, 0.9118], ["Y", 0.4761, 0.9336, 0.8016], ["O", 0.4765, 0.7087, 0.7918], ["Y", 0.7945, 0.3899, 0.7993], ["Y", 0.8928, 0.0959, 0.8021], ["O", 0.5056, 0.0232, 0.965], ["O", 0.2244, 0.7245, 0.7967], ["Y", 0.6884, 0.6602, 0.6729], ["O", 0.5264, 0.5174, 0.8988], ["O", 0.347, 0.6666, 0.6388], ["O", 0.8714, 0.8198, 0.6995], ["O", 0.9831, 0.4979, 0.963], ["Ge", 0.9595, 0.6283, 0.9415], ["Y", 0.5745, 0.8992, 0.6713], ["Y", 0.9675, 0.3285, 0.8631], ["O", 0.0155, 0.6562, 0.6952], ["Ge", 0.2485, 0.197, 0.7134], ["O", 0.5035, 0.0067, 0.6381], ["Y", 0.6611, 0.4487, 0.8702], ["Y", 0.3437, 0.4791, 0.6673], ["O", 0.6566, 0.0591, 0.9066], ["O", 0.007, 0.3462, 0.8141], ["O", 0.654, 0.8268, 0.9614], ["O", 0.1498, 0.2055, 0.7988], ["O", 0.1944, 0.174, 0.9135], ["O", 0.8168, 0.3989, 0.8497]]}, "definitions": "The barrier for holes is the channel's valence edge less the insulator's, and that for electrons is the insulator's conduction edge less the channel's. By our own rule, the glass's valence edge passes over one filled level for every 20 anions, which in oxides usually puts it 0.2 to 0.7 eV under the highest, and with nitrogen can put it further. Its conduction edge passes over up to as many empty levels that are spread over fewer than ten atoms.", "notes_on_the_results": {"why_null": "Most of this design's stacks have no gap, so charge can cross their interfaces and pin the line-up. The mean barriers are left null, as are those of each stack with no gap."}, "run_times": ["r²SCAN and HSE06 on the channel's crystal (8 atoms): 8 s on 16 vCPUs (Intel Xeon).", "melt, quench and vibrations of the glass with PET-MAD, 6 runs (102 atoms): 1,871 to 2,414 s each on 4 vCPUs (AMD EPYC).", "r²SCAN relaxation of the glass in the DFT code, 6 runs (102 atoms): 98 to 624 s each on 16 vCPUs (AMD EPYC, Intel Xeon).", "levels of the glass in the DFT code, once with HSE06 and twice with dielectric-dependent PBE0, 6 runs (102 atoms): 243 to 531 s each on 16 vCPUs (AMD EPYC, Intel Xeon).", "melt and quench of the insulator on the channel with PET-MAD, 10 runs (277 atoms): 1,085 to 1,620 s each on 16 vCPUs (AMD EPYC, Intel Xeon).", "r²SCAN relaxation of the stack in the DFT code, 10 runs (373 atoms): 204 to 684 s each on 16 vCPUs (AMD EPYC, Intel Xeon)."]}